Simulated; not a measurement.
{"formula": "Ca2CoSn2", "space_group": "C2/m", "property": "plasma frequency and Fermi velocity", "method": {"name": "r²SCAN", "program": "The DFT code and BoltzTraP2 26.3.1", "known_error": "In our tests on 28 metals, its plasma frequencies missed the measured ones by 13% in the median and were mostly too high, most of all in the magnets Fe and FeSn, at 1.7 and 2.6 times the measured."}, "notes": ["BoltzTraP2 interpolated the bands from 4898 irreducible k-points. The sums over the Fermi surface are at 300 K, without spin–orbit coupling, averaged over magnetic domains. The plasma frequency is Drude's, unscreened. All electrons are taken to have one mean free path λ, which isn't calculated. Correlations that make electrons heavier are left out.", "These are the figures of the magnetic order that is given, and can change much with that order.", "The remaining notes are on the crystal's structure and ground state.", "r²SCAN puts the magnetic metals Cr, Fe and Co too low in energy beside many of their compounds, so one that has been made can seem unstable, most of all where that element is among its competing phases.", "A non-collinear magnetic order, of which none was calculated, may be lower.", "r²SCAN can give a metal moments that are too large, or that the real one lacks, and can choose the wrong order."], "caution": "The crystal's structure or ground state is in some doubt; see the notes after the results.", "structure": {"cell": {"a": 11.312, "b": 4.62, "c": 11.107, "beta": 118.91}, "sites": [["Ca", "4i", -0.0094, 0, 0.1647], ["Ca", "4i", 0.1846, 0, 0.6036], ["Co", "4i", 0.2802, 0, 0.1333], ["Sn", "4i", 0.345, 0, 0.9319], ["Sn", "4i", 0.4885, 0, 0.6279]], "relaxed_in": "r²SCAN", "starting_structure": "a calculated one from the Alexandria database"}, "values": {"plasma_frequency_eV": 2.04, "rms_fermi_velocity_1e5_m_per_s": 2.93, "resistivity_times_mean_free_path_1e-16_ohm_m2": 37.7, "lowest_plasma_frequency_eV": 1.76, "highest_plasma_frequency_eV": 2.18, "resistivity_times_mean_free_path_along_best_axis_1e-16_ohm_m2": 32.0, "resistivity_times_mean_free_path_along_worst_axis_1e-16_ohm_m2": 46.2}, "ground_state": {"method": "r²SCAN", "program": "dft", "energy_above_hull_meV_per_atom": 129, "magnetic_order": "antiferromagnetic"}, "notes_on_the_results": {"notes": ["The plasma frequency is 2.18 eV at 9° from the normal to the ab plane, 2.14 along b and 1.76 at 9° from a, with a root mean square of 2.04. On their own k-mesh, these sums have 0.47 states per eV and atom at the Fermi level.", "The resistivity times λ is 32.0 × 10⁻¹⁶ Ω m² at 11° from the normal to the ab plane, 37.4 along b and 46.2 at 11° from a, with a harmonic mean of 37.7.", "The remaining notes are on the crystal's structure and ground state.", "In its magnetic order, a distortion strains the crystal by up to 0.3% and shifts atoms by up to 0.02 Å, which is averaged out in the structure that is given."]}, "run_times": {"this_property": ["r²SCAN single point with band energies, 21 runs (20 atoms, 256 k-points, spin-polarised): from 3.9 min (bands at 320 k-points) to 14 min (bands at 544 k-points) on 16 vCPUs, summing to 2.5 h.", "BoltzTraP2, band interpolation and Boltzmann transport, 4 runs (20 atoms): from 4 s (14 bands, 82 irreducible k-points) to 11 s (16 bands, 1,733 irreducible k-points) on 4 vCPUs (AMD EPYC), summing to 24 s.", "BoltzTraP2, band interpolation and Boltzmann transport (20 atoms, 16 bands, 4,898 irreducible k-points): 58 s on 32 vCPUs (AMD EPYC).", "Together these used 41 vCPU-hours."]}}